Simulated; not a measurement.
{"material": "amorphous SiO₂/largely crystalline HfO₂ with an oxide layer of 75% Th and 25% Sr", "family": "dipole layers between amorphous silica and largely crystalline hafnia", "design": {"dopant": "Sr", "codopant": "Th", "share": 75}, "added_cations_1e14_per_cm2": {"Sr": 1.81, "Th": 5.44}, "method": "Learned potentials made this structure. NEP89 quenched the two films, and PET-MAD relaxed them, and then, with every mass set to 25 u, melted the middle of the stack at 5000 K, held it at 3200 K for 4.5 ps, cooled it to 1400 K in 9 ps and then to 100 K, and relaxed it. r²SCAN at 500 eV (PAW, Γ point, dipole correction) then relaxed it for up to 12 steps, towards 0.12 eV/Å. Atoms tagged 0 stayed where the potentials put them, and those tagged 2 moved as one body. The undoped stacks' and crystalline oxides' values were calculated beforehand in the DFT code, with the same PAW files. A threshold shift is the vacuum step of a blank, which is the same stack with a layer of HfO₂, less this stack's.", "check_against_measurements": "This method missed its check: for six elements, differences between mean shifts were 0.32 V off, where 0.25 was allowed and predicting no change gives 0.44. That supports a large change's direction, and not its size. The other quantities are unchecked. Measured with Sr alone, in other stacks: the most negative of five caps of unknown dose (Kirsch et al., Applied Physics Letters, 2008), whose shifts were 0.25 to 0.6 V in size (Sivasubramani et al., VLSI Symposium 2007). No measured shift was compared for Th.", "limits": "There is no silicon channel, gate metal or fixed charge, and the layer was put at the interface by hand. The potentials have no explicit long-range electrostatics. PET-MAD's energies favour large dipoles more than r²SCAN's do, so it probably exaggerates differences between layers. The slab's free faces can set its gap. The melt's height is fixed by an assumed volume for each oxide, which the added thickness mostly repeats.", "note": "This is one small glass. Its step scatters from glass to glass by 0.6 to 1.2 V, depending on the layer, so only the mean of many is a prediction. A state's shares are as the DFT code divides it among the atoms, and another division would give other shares.", "zero_of_the_shifts": "The blank only adds HfO₂ to HfO₂, which should shift nothing, yet its vacuum step lies 0.26 ± 0.05 V from that of the stack with no layer, for an unknown cause. So the zero of these shifts is unsure by about that much, and those from the blank were mostly more negative than the measured ones.", "threshold_shift_of_all_cells_V": {"mean": -0.555, "standard_error": 0.072, "cells": 128, "mean_from_the_stack_with_no_layer": -0.291}, "r2SCAN": {"vacuum_step_hafnia_less_silica_eV": -0.506, "slab_gap_eV": 4.114, "highest_filled_state_shares": {"O": 0.96, "Si": 0.0, "Hf": 0.04, "Th": 0.0, "Sr": 0.0}, "lowest_empty_state_shares": {"O": 0.34, "Si": 0.05, "Hf": 0.04, "Th": 0.55, "Sr": 0.02}, "threshold_shift_V": -1.88, "largest_force_left_eV_per_angstrom": 0.407, "dopants": {"Sr": {"effective_coordination_number": 4.54, "oxygen_bond_angstrom": 2.514, "share_of_its_oxygens_on_Si": 0.44, "share_of_its_oxygens_on_Hf": 0.56}, "Th": {"effective_coordination_number": 5.27, "oxygen_bond_angstrom": 2.329, "share_of_its_oxygens_on_Si": 0.42, "share_of_its_oxygens_on_Hf": 0.54}}, "Si_O_Si_bridges": 41, "oxygens_on_one_Si": 14, "O_O_bonds": 0}, "structure_from_the_learned_potentials": {"cell_angstrom": [10.5, 10.5, 30.0], "elements": "O Si Si Si O O O Si O O O Si Si O Si O Si Si Si O Si O O Si O O O Si Si O O O O O Si O O Si O O Si O O O O Si O O Si O O O O Si O Si O O O Si Si O O Si O O O O O O O O Hf O O Hf O O O O Hf O O Hf Hf O Hf O O O Hf O Hf O O O O O Hf O Hf O O O Hf O O Hf O O Hf Hf O O Hf O O O O Hf Hf O O O O Hf O Hf O O Hf O O O Hf O O O Hf O Hf O O Hf O O O Th Sr Sr Th O Th O O O O O O Th Th O O O O Th", "tags": "1110001111100100011011100101100111000101100000110010101100000111001000012121221112122112221111122121211122121111212222112211112222121122222211211111111111111111111111", "positions_angstrom": [[1.329, 2.364, 10.919], [4.382, 4.904, 11.689], [6.454, 7.318, 9.43], [1.159, 3.825, 6.275], [6.919, 7.622, 6.291], [6.469, 1.469, 6.512], [10.167, 4.199, 10.211], [0.262, 3.55, 11.574], [2.408, 2.565, 16.168], [0.958, 7.933, 15.445], [3.585, 9.03, 11.569], [8.874, 3.632, 6.601], [10.361, 4.846, 8.776], [3.768, 6.377, 11.386], [3.841, 4.795, 6.079], [1.033, 4.197, 7.862], [7.846, 0.888, 7.19], [8.116, 0.929, 10.369], [4.534, 9.618, 10.339], [4.77, 3.497, 5.68], [7.268, 6.194, 12.0], [9.691, 2.853, 12.539], [9.987, 5.191, 17.692], [8.081, 8.376, 7.175], [1.217, 0.791, 8.512], [8.49, 5.453, 12.744], [1.856, 8.238, 7.693], [9.432, 4.775, 16.236], [0.706, 1.084, 10.06], [8.982, 2.022, 6.894], [10.392, 9.069, 9.144], [8.8, 10.05, 17.4], [5.512, 8.343, 10.189], [7.328, 7.794, 12.504], [2.26, 1.358, 7.409], [3.602, 4.779, 7.678], [3.718, 9.927, 8.902], [0.469, 8.79, 10.622], [2.317, 4.683, 5.487], [7.426, 2.081, 11.234], [2.809, 7.62, 11.681], [7.567, 8.204, 8.734], [1.594, 2.268, 6.26], [10.159, 4.002, 5.649], [4.715, 6.122, 5.757], [6.066, 3.047, 6.563], [5.969, 5.196, 12.245], [8.167, 10.092, 11.425], [0.318, 7.854, 8.168], [0.245, 6.421, 8.942], [9.66, 1.35, 10.102], [8.157, 9.908, 6.633], [1.95, 7.652, 13.055], [4.162, 3.597, 8.62], [0.924, 4.788, 12.389], [8.603, 8.84, 12.376], [7.372, 3.883, 6.039], [3.384, 2.216, 8.221], [7.768, 0.681, 8.775], [3.17, 9.232, 7.526], [5.41, 7.195, 6.767], [4.236, 4.014, 10.222], [7.244, 6.291, 10.382], [0.81, 2.607, 15.803], [5.585, 6.609, 8.282], [2.811, 0.039, 6.633], [5.193, 0.376, 11.016], [9.612, 7.793, 7.047], [8.996, 4.578, 7.923], [4.389, 8.449, 6.835], [5.712, 3.369, 8.135], [9.869, 8.07, 11.595], [4.094, 10.486, 24.085], [5.267, 7.213, 19.156], [5.566, 10.487, 22.7], [2.498, 10.385, 20.265], [2.801, 8.744, 24.457], [8.086, 6.985, 22.505], [4.953, 10.298, 16.079], [6.913, 8.838, 20.833], [1.986, 8.374, 17.166], [8.089, 3.486, 22.507], [9.276, 7.111, 20.063], [4.094, 3.487, 24.087], [6.678, 5.239, 22.991], [4.086, 1.394, 20.249], [3.563, 0.941, 16.918], [5.561, 6.988, 22.698], [10.495, 1.736, 24.508], [10.494, 8.738, 24.51], [5.626, 10.471, 20.372], [6.687, 1.688, 20.892], [8.696, 8.236, 16.559], [3.847, 7.691, 16.728], [9.121, 1.462, 19.744], [2.84, 10.488, 22.499], [5.242, 8.735, 24.513], [3.262, 9.982, 18.331], [9.346, 3.486, 24.088], [7.346, 3.277, 18.5], [1.427, 5.241, 22.986], [1.586, 1.829, 20.869], [2.179, 6.859, 18.757], [9.176, 6.278, 15.538], [1.431, 1.738, 22.984], [0.31, 6.99, 22.695], [8.227, 3.754, 15.823], [6.681, 1.737, 22.993], [4.149, 4.962, 20.056], [1.641, 5.417, 20.836], [5.552, 8.548, 17.403], [0.237, 5.957, 19.394], [5.566, 3.488, 22.701], [7.038, 5.133, 20.78], [1.43, 8.739, 22.983], [0.315, 10.488, 22.694], [10.492, 5.238, 24.51], [5.239, 5.238, 24.513], [7.434, 1.138, 14.885], [3.227, 3.252, 20.489], [9.344, 6.987, 24.087], [8.092, 10.481, 22.507], [7.545, 7.599, 18.071], [6.843, 8.546, 15.81], [2.209, 3.316, 18.8], [8.003, 3.25, 20.329], [2.838, 3.489, 22.503], [9.348, 10.484, 24.087], [8.052, 5.239, 24.461], [8.055, 1.739, 24.462], [0.354, 2.34, 19.136], [2.798, 5.243, 24.457], [0.516, 1.518, 14.65], [10.41, 2.354, 17.155], [6.679, 8.737, 22.991], [2.834, 6.996, 22.501], [0.313, 3.489, 22.695], [2.802, 1.74, 24.456], [4.091, 6.989, 24.086], [5.242, 1.737, 24.513], [3.453, 6.848, 20.313], [3.394, 0.178, 13.806], [8.052, 8.736, 24.463], [7.198, 6.989, 20.044], [9.318, 9.015, 13.826], [9.912, 4.012, 19.965], [6.157, 10.252, 18.487], [9.65, 9.563, 19.587], [3.808, 4.443, 17.309], [3.605, 1.934, 11.973], [7.625, 2.976, 13.286], [5.632, 1.928, 13.363], [5.657, 10.401, 13.947], [1.98, 10.199, 16.204], [4.074, 9.046, 20.63], [5.008, 2.307, 17.187], [0.013, 8.104, 17.984], [0.976, 10.286, 11.105], [3.697, 4.082, 12.818], [7.354, 1.666, 17.088], [1.304, 9.986, 14.16], [0.875, 0.288, 18.983], [1.691, 7.76, 10.508], [1.259, 8.868, 20.8], [0.304, 4.211, 15.374], [0.13, 6.33, 13.704]]}, "structure_after_r2SCAN": {"cell_angstrom": [10.5, 10.5, 30.0], "elements": "O Si Si Si O O O Si O O O Si Si O Si O Si Si Si O Si O O Si O O O Si Si O O O O O Si O O Si O O Si O O O O Si O O Si O O O O Si O Si O O O Si Si O O Si O O O O O O O O Hf O O Hf O O O O Hf O O Hf Hf O Hf O O O Hf O Hf O O O O O Hf O Hf O O O Hf O O Hf O O Hf Hf O O Hf O O O O Hf Hf O O O O Hf O Hf O O Hf O O O Hf O O O Hf O Hf O O Hf O O O Th Sr Sr Th O Th O O O O O O Th Th O O O O Th", "tags": "1110001111100100011011100101100111000101100000110010101100000111001000012121221112122112221111122121211122121111212222112211112222121122222211211111111111111111111111", "positions_angstrom": [[1.32, 2.329, 10.825], [4.493, 4.952, 11.596], [6.398, 7.397, 9.425], [1.159, 3.825, 6.275], [6.919, 7.622, 6.291], [6.469, 1.469, 6.512], [10.116, 4.164, 10.17], [0.216, 3.444, 11.482], [2.453, 2.579, 15.596], [0.933, 7.833, 15.073], [3.605, 8.982, 11.59], [8.874, 3.632, 6.601], [10.361, 4.846, 8.776], [4.017, 6.428, 11.06], [3.841, 4.795, 6.079], [1.033, 4.197, 7.862], [7.846, 0.888, 7.19], [8.105, 0.869, 10.36], [4.466, 9.725, 10.368], [4.77, 3.497, 5.68], [7.364, 6.15, 11.881], [9.591, 2.819, 12.398], [10.002, 4.97, 17.272], [8.081, 8.376, 7.175], [1.217, 0.791, 8.512], [8.664, 5.453, 12.477], [1.856, 8.238, 7.693], [9.389, 4.651, 15.84], [0.721, 1.041, 10.035], [8.982, 2.022, 6.894], [10.392, 9.069, 9.144], [8.674, 9.91, 16.872], [5.591, 8.568, 10.164], [7.38, 7.723, 12.416], [2.26, 1.358, 7.409], [3.602, 4.779, 7.678], [3.718, 9.927, 8.902], [0.554, 8.779, 10.586], [2.317, 4.683, 5.487], [7.311, 1.948, 11.187], [2.944, 7.512, 11.552], [7.567, 8.204, 8.734], [1.594, 2.268, 6.26], [10.159, 4.002, 5.649], [4.715, 6.122, 5.757], [6.066, 3.047, 6.563], [6.091, 5.135, 12.164], [8.109, 10.011, 11.398], [0.318, 7.854, 8.168], [0.245, 6.421, 8.942], [9.67, 1.212, 10.159], [8.157, 9.908, 6.633], [2.175, 7.343, 12.93], [4.162, 3.597, 8.62], [1.105, 4.536, 12.246], [8.603, 8.802, 12.363], [7.372, 3.883, 6.039], [3.384, 2.216, 8.221], [7.768, 0.681, 8.775], [3.17, 9.232, 7.526], [5.41, 7.195, 6.767], [4.237, 3.964, 10.236], [7.183, 6.305, 10.293], [0.86, 2.534, 15.279], [5.585, 6.609, 8.282], [2.811, 0.039, 6.633], [4.877, 0.54, 11.138], [9.612, 7.793, 7.047], [8.996, 4.578, 7.923], [4.389, 8.449, 6.835], [5.712, 3.369, 8.135], [10.004, 8.172, 11.675], [3.888, 10.352, 23.552], [5.14, 7.046, 18.66], [5.36, 10.354, 22.167], [2.296, 10.294, 19.738], [2.595, 8.61, 23.924], [7.88, 6.852, 21.973], [5.156, 10.195, 15.73], [6.698, 8.696, 20.337], [1.89, 8.328, 16.848], [7.884, 3.353, 21.974], [9.13, 6.956, 19.599], [3.888, 3.353, 23.555], [6.472, 5.106, 22.459], [3.878, 1.285, 19.823], [3.506, 0.784, 16.204], [5.355, 6.854, 22.165], [10.289, 1.603, 23.975], [10.288, 8.604, 23.978], [5.418, 10.369, 19.888], [6.526, 1.551, 20.353], [8.609, 8.14, 15.977], [3.723, 7.709, 16.299], [8.787, 1.404, 18.868], [2.635, 10.354, 21.966], [5.036, 8.602, 23.98], [3.144, 9.983, 17.814], [9.14, 3.353, 23.555], [7.035, 3.284, 17.988], [1.222, 5.108, 22.453], [1.346, 1.715, 20.327], [2.068, 6.776, 18.324], [9.157, 6.159, 15.186], [1.225, 1.605, 22.452], [0.104, 6.856, 22.162], [8.17, 3.67, 15.447], [6.475, 1.603, 22.46], [3.99, 4.819, 19.554], [1.473, 5.213, 20.328], [5.52, 8.417, 16.929], [0.125, 5.858, 18.939], [5.36, 3.354, 22.168], [6.839, 5.008, 20.273], [1.224, 8.606, 22.45], [0.109, 10.355, 22.161], [10.286, 5.105, 23.978], [5.033, 5.104, 23.981], [7.474, 1.038, 14.469], [2.999, 3.153, 19.97], [9.138, 6.854, 23.555], [7.886, 10.347, 21.974], [7.46, 7.553, 17.631], [6.737, 8.25, 15.301], [2.009, 3.219, 18.265], [7.788, 3.171, 19.776], [2.633, 3.356, 21.971], [9.143, 10.351, 23.554], [7.846, 5.106, 23.928], [7.849, 1.606, 23.93], [0.184, 2.237, 18.568], [2.593, 5.109, 23.924], [0.732, 1.516, 14.013], [10.424, 2.178, 16.551], [6.473, 8.604, 22.458], [2.628, 6.863, 21.969], [0.107, 3.356, 22.162], [2.596, 1.606, 23.923], [3.885, 6.855, 23.553], [5.036, 1.603, 23.981], [3.371, 6.75, 19.831], [3.375, 0.204, 13.986], [7.846, 8.603, 23.931], [7.062, 6.862, 19.56], [9.164, 9.032, 13.854], [9.712, 3.842, 19.482], [6.138, 10.101, 18.08], [9.433, 9.406, 19.037], [3.921, 4.293, 16.956], [3.252, 2.24, 12.479], [7.528, 2.997, 13.192], [5.464, 2.067, 13.374], [5.706, 10.438, 13.557], [1.656, 10.169, 15.896], [3.864, 8.895, 20.076], [4.873, 2.092, 16.784], [-0.115, 7.939, 17.539], [1.1, 10.255, 11.05], [3.746, 4.457, 12.869], [7.208, 1.431, 16.824], [1.269, 9.847, 13.864], [0.653, 0.167, 18.496], [1.756, 7.737, 10.45], [1.05, 8.759, 20.272], [0.26, 4.116, 14.937], [0.299, 6.134, 13.493]]}, "run_times": ["melt and quench of 2 cells with the learned potential PET-MAD, 64 runs (166 atoms): 2,112 to 5,669 s each on 4 vCPUs (AMD EPYC, Intel Xeon).", "r²SCAN relaxation, 128 runs (166 atoms): 172 to 1,540 s each on 16 vCPUs (AMD EPYC, Intel Xeon).", "HSE06 single point, 4 runs (166 atoms): 456 to 964 s each on 16 vCPUs (AMD EPYC, Intel Xeon)."]}